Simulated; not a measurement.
{"formula": "Ag2InAlO4", "space_group": "P-3m1", "property": "band gap under pressure", "method": {"name": "r²SCAN, from cells of slightly less and more volume with the shape and atoms relaxed, at 0 K", "program": "dft", "known_error": "In our tests of r²SCAN on nine mostly stiff crystals without moments, the gap's dE/d ln V was on average 1.0 eV from the measured one and its dE/dP 7 meV per GPa, though a soft crystal's error per GPa can be many times that."}, "notes": ["The remaining notes are on the crystal's structure and ground state.", "r²SCAN puts Cu's and Ag's filled d levels too high, so such a compound's gap is typically 0.8 to 1.5 eV too narrow, and can close."], "values": {"gap_slope_with_pressure_meV_per_GPa": 9.0, "gap_slope_with_log_volume_eV": -1.26, "least_direct_gap_slope_with_log_volume_eV": -2.75, "hydrostatic_bulk_modulus_GPa": 139}, "structure": {"cell": {"a": 3.071, "c": 12.557}, "sites": [["Ag", "2d", "1/3", "2/3", 0.2604], ["In", "1a", 0, 0, 0], ["Al", "1b", 0, 0, 0.5], ["O", "2d", "1/3", "2/3", 0.094], ["O", "2d", "1/3", "2/3", 0.4279]], "relaxed_in": "r²SCAN", "starting_structure": "a calculated one from the Open Quantum Materials Database"}, "ground_state": {"method": "r²SCAN", "program": "dft", "energy_above_hull_meV_per_atom": 96, "band_gap_eV": 1.15, "magnetic_order": "none"}, "notes_on_the_results": {"notes": ["With 2% less and more volume (steps of 0.02 in ln V), and the shape and atoms relaxed, the pressure changes by +2.90 and −2.67 GPa, which is a bulk modulus of 139 GPa. Each 1% of volume changes a by 0.42% and c by 0.17%.", "The r²SCAN gap changes by +24 meV when squeezed and by −26 meV when stretched, so dE/d ln V is −1.26 eV and dE/dP is 9.0 meV per GPa.", "The least direct gap changes by +55 meV when squeezed and by −55 meV when stretched, so its dE/d ln V is −2.75 eV and its dE/dP is 19.7 meV per GPa."]}, "run_times": {"this_property": ["r²SCAN relaxation in a fixed cell, 3 runs (8 atoms, 432 k-points): from 9 s (1 step) to 14 s (3 steps) on 4 vCPUs (AMD EPYC), summing to 34 s.", "r²SCAN relaxation in a fixed cell, 2 runs (8 atoms, 432 k-points): 6 s (3 steps) and 6 s (2 steps) on 16 vCPUs (AMD EPYC).", "r²SCAN single point with band energies, 3 runs (8 atoms, bands at 50 k-points): from 7 s (144 k-points) to 8 s (128 k-points) on 4 vCPUs (AMD EPYC), summing to 22 s.", "Together these used 6.9 vCPU-minutes."]}}